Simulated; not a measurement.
{"formula": "CaRh6Sb3As", "space_group": "P-6m2", "property": "plasma frequency and Fermi velocity", "method": {"name": "r²SCAN", "program": "The DFT code and BoltzTraP2 26.3.1", "known_error": "In our tests on 28 metals, its plasma frequencies missed the measured ones by 13% in the median and were mostly too high, most of all in the magnets Fe and FeSn, at 1.7 and 2.6 times the measured."}, "notes": ["BoltzTraP2 interpolated the bands from 228 irreducible k-points. The sums over the Fermi surface are at 300 K, without spin–orbit coupling. The plasma frequency is Drude's, unscreened. All electrons are taken to have one mean free path λ, which isn't calculated. Correlations that make electrons heavier are left out."], "values": {"plasma_frequency_eV": 3.12, "rms_fermi_velocity_1e5_m_per_s": 3.46, "resistivity_times_mean_free_path_1e-16_ohm_m2": 19.3, "lowest_plasma_frequency_eV": 3.05, "highest_plasma_frequency_eV": 3.16, "resistivity_times_mean_free_path_along_best_axis_1e-16_ohm_m2": 19.1, "resistivity_times_mean_free_path_along_worst_axis_1e-16_ohm_m2": 19.7}, "structure": {"cell": {"a": 7.503, "c": 3.925}, "sites": [["Ca", "1a", 0, 0, 0], ["Rh", "3j", 0.529, 0.471, 0], ["Rh", "3k", 0.207, 0.793, 0.5], ["Sb", "3k", 0.8114, 0.1886, 0.5], ["As", "1c", "1/3", "2/3", 0]], "relaxed_in": "r²SCAN", "starting_structure": "a calculated one from the Open Quantum Materials Database"}, "ground_state": {"method": "r²SCAN", "program": "dft", "energy_above_hull_meV_per_atom": 23, "magnetic_order": "none"}, "notes_on_the_results": {"notes": ["The plasma frequency is 3.16 eV in the ab plane and 3.05 along c, with a root mean square of 3.12. On their own k-mesh, these sums have 0.54 states per eV and atom at the Fermi level.", "The resistivity times λ is 19.1 × 10⁻¹⁶ Ω m² in the ab plane and 19.7 along c, with a harmonic mean of 19.3."]}, "run_times": {"this_property": ["r²SCAN single point with band energies (11 atoms, 270 k-points, bands at 49 k-points): 28 s on 4 vCPUs (AMD EPYC).", "r²SCAN single point with band energies, 4 runs (11 atoms, 270 k-points): from 13 s (bands at 108 k-points) to 32 s (bands at 320 k-points) on 16 vCPUs (AMD EPYC), summing to 1.7 min.", "BoltzTraP2, band interpolation and Boltzmann transport, 3 runs (11 atoms, 4 bands): from 3 s (49 irreducible k-points) to 4 s (228 irreducible k-points) on 4 vCPUs (AMD EPYC), summing to 11 s.", "Together these used 30 vCPU-minutes."]}}